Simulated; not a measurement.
{"formula": "La3Ni2Ge4", "space_group": "C2/m", "property": "surface energy and work function", "of": {"face": "(1 0 0)", "terminations": ["La, with Ge at 0.67 Å and Ni at 1.19 Å beneath it as cut", "Ge, with Ni at 0.52 Å beneath it as cut"]}, "method": {"name": "r²SCAN on a slab", "program": "dft", "known_error": "In our r²SCAN tests, work functions were 0.2 eV too low on average and up to 0.7 (37 faces of 16 crystals), and five elements' mean surface energies within 21% of measurement; compounds' are untested."}, "notes": ["The slab has no spin, so any moment that Ni would take up at the face is left out.", "The surface stress is rough: in our test on one face of a metal, it went from 0.8 to 1.9 N/m with the mesh and the thickness.", "The cut breaks 22.6 La–Ge (3.16 to 3.32 Å), 11.3 La–Ni (3.15 to 3.25 Å) and 2.8 Ge–Ge (2.61 Å) bonds per nm², for the two new faces together.", "The slab's two sides differ, so its energy and stress are their means, and any pair of numbers is in the order of the terminations.", "The slab is bare and stoichiometric. A learned potential (PET-OMat) chose its cut and starting positions, from which r²SCAN relaxed it, with its middle held. A reconstruction may have been missed, and no other thickness was tried."], "values": {"mean_surface_energy_J_per_m2": 1.32, "work_function_eV": [2.45, 4.27], "mean_tensile_surface_stress_averaged_over_directions_N_per_m": 0.5, "outer_atoms_move_out_from_slab_middle_A": [{"La": -0.25}, {"Ge": -0.2}]}, "structure": {"cell": {"a": 11.346, "b": 4.203, "c": 8.426, "beta": 98.75}, "sites": [["La", "2a", 0, 0, 0], ["La", "4i", 0.339, 0, 0.3395], ["Ni", "4i", 0.3938, 0, 0.7202], ["Ge", "4i", 0.0598, 0, 0.3791], ["Ge", "4i", 0.2797, 0, 0.9264]], "relaxed_in": "r²SCAN", "starting_structure": "a calculated one from the Alexandria database", "slab": {"atoms": 27, "thickness_A": 16.8, "surface_cell": {"a": 4.2, "b": 8.43, "gamma": 90.0}}}, "ground_state": {"method": "r²SCAN", "program": "dft", "energy_above_hull_meV_per_atom": 0, "magnetic_order": "none"}, "notes_on_the_results": {"notes": ["Another cut of this face gives 1.23 J/m²."]}, "run_times": {"this_property": ["The learned potential PET-OMat, first guess at the structure, which DFT may not use (9 atoms): 10 s on 4 vCPUs (AMD EPYC).", "The learned potential PET-OMat, screening and relaxations of candidate slabs, 4 runs (at most 112 atoms): from 24 s (1 face) to 2.1 min (15 faces) on 16 vCPUs, summing to 3.6 min.", "r²SCAN relaxation in a fixed cell, 4 runs (cell with vacuum): from 2.5 min (18 atoms, 81 k-points, 5 steps) to 43 min (54 atoms, 25 k-points, 6 steps) on 16 vCPUs, summing to 72 min.", "r²SCAN single point, 8 runs: from 57 s (9 atoms, 1,352 k-points) to 13 min (54 atoms, 49 k-points, cell with vacuum) on 16 vCPUs, summing to 30 min.", "Together these used 28 vCPU-hours.", "These runs were for 4 cuts of its faces together."]}}